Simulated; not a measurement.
{"series": "AlH(dmap)* (dmap is 1-dimethylamino-2-propoxide, C5H12NO), on the clean faces of conductors", "what_changes": "the face", "about": "These values are gathered from the members' own records, and the series may have further members that aren't given here. A pair of members is compared in the methods that have both. The methods disagree on it if two put it in opposite orders, each by more than any stated margin, and it's otherwise too close to tell if one is within that margin. Signs are counted likewise. A percentage is null where the mean size is within the margin. Agreement between methods doesn't show that they're right.", "quantities": [{"quantity": "the energy of Al(solid) + 5 CH4(g) + H2O(g) + NH3(g) → AlH(dmap)* + 6 H2(g), in eV", "methods_and_checks": ["Plane-wave PAW DFT. rev-vdW-DF2 made the structures and vibrations, from starts that learned potentials proposed, and r²SCAN+rVV10, optB88-vdW and RPBE are single points on those structures. optB88-vdW is close kin to rev-vdW-DF2, so their agreement shows little, and RPBE has no dispersion, so it binds large fragments too weakly. A star marks what is adsorbed. Each fragment is alone in its cell on a clean face, where a film that grows is crowded and rough. Energies are electronic, with no zero-point energy unless they say so. Against 9 binding energies of H, O and small molecules on Ru, Rh and Ir, derived from measurements, the mean absolute error was 0.33 eV (29% of the mean size) in rev-vdW-DF2, 0.49 (43%) in r²SCAN+rVV10, 0.33 (29%) in optB88-vdW and 0.29 (25%) in RPBE. In rev-vdW-DF2, all of them were too strong. RPBE's error is mostly that of NH₃ and two alkanes, which it binds too weakly or not at all. In rev-vdW-DF2, 7 differences between them of over 0.2 eV (0.61 on average) were 25% off, and 100% had the right sign. So rev-vdW-DF2 missed our pass mark (0.2 eV and 25%, with differences under 50% off and 85% right in sign). Trends between faces are barely tested. No measured case had a halogen, a precursor or a large ligand, or was on Mo or a compound. In all 26 whole reactions that were checked against tabulated enthalpies (of metal halides, carbonyls and RuO₄), all four methods put the way from the gaseous precursor to the film too far uphill, by a mean 1.6 to 1.9 eV a molecule (47% to 57% of the mean size). Their spread doesn't show this error, and how it's shared among the steps is unknown."], "members": [{"member": "Cu(111)", "rev-vdW-DF2": 2.06, "r²SCAN+rVV10": 2.26, "optB88-vdW": 1.79, "RPBE": 4.37}, {"member": "Ni(111)", "note": "In DFT 5 of its 6 starts didn't stay whole, and the lowest of those became Al(dmap)* + H*, so this minimum may be a high and short-lived one, whose energy is no guide to how strongly the face binds it.", "rev-vdW-DF2": 2.34, "r²SCAN+rVV10": 2.51, "optB88-vdW": 2.04, "RPBE": 5.29}, {"member": "NiAl(100)", "rev-vdW-DF2": 1.14, "r²SCAN+rVV10": 1.45, "optB88-vdW": 0.86, "RPBE": 3.58}, {"member": "NiAl(110)", "rev-vdW-DF2": 1.63, "r²SCAN+rVV10": 1.95, "optB88-vdW": 1.32, "RPBE": 4.12}, {"member": "Ni₂Al₃(10-11)", "rev-vdW-DF2": 1.74, "r²SCAN+rVV10": 2.11, "optB88-vdW": 1.46, "RPBE": 4.07}, {"member": "η₂-CuAl(001)", "rev-vdW-DF2": 1.52, "r²SCAN+rVV10": 1.9, "optB88-vdW": 1.19, "RPBE": 4.02}], "agreement": {"margin": 0.05, "all methods but RPBE": {"on_each_member's_sign": {"agree": 6, "disagree": 0}, "on_each_pair's_order": {"agree": 14, "disagree": 0, "too_close_to_tell": 1}}, "all methods": {"on_each_member's_sign": {"agree": 6, "disagree": 0}, "on_each_pair's_order": {"agree": 12, "disagree": 0, "too_close_to_tell": 3}}, "r²SCAN+rVV10 against rev-vdW-DF2": {"on_each_member's_sign": {"agree": 6, "disagree": 0}, "on_each_pair's_order": {"agree": 14, "disagree": 0, "too_close_to_tell": 1}, "mean_difference": 0.292, "mean_absolute_difference_as_percent_of_the_mean_size": 16.8, "mean_absolute_difference_in_changes_between_members_as_percent_of_their_mean_size": 20.3}, "optB88-vdW against rev-vdW-DF2": {"on_each_member's_sign": {"agree": 6, "disagree": 0}, "on_each_pair's_order": {"agree": 15, "disagree": 0}, "mean_difference": -0.295, "mean_absolute_difference_as_percent_of_the_mean_size": 17.0, "mean_absolute_difference_in_changes_between_members_as_percent_of_their_mean_size": 5.3}, "RPBE against rev-vdW-DF2": {"on_each_member's_sign": {"agree": 6, "disagree": 0}, "on_each_pair's_order": {"agree": 13, "disagree": 0, "too_close_to_tell": 2}, "mean_difference": 2.5, "mean_absolute_difference_as_percent_of_the_mean_size": 144.0, "mean_absolute_difference_in_changes_between_members_as_percent_of_their_mean_size": 48.6}}}]}